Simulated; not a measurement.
{"formula": "V2MnB2", "space_group": "P4/mbm", "property": "optical response and colour of a metal", "method": {"name": "r²SCAN", "program": "dft", "known_error": "In our tests on 21 metals, its reflectance near 633 nm missed the measured one by 4 percentage points in the median, but by 19 to 28 in copper, TiN and AuAl₂, and in an earlier test by 38 in VN."}, "notes": ["The spectrum is that of independent particles, without local fields or spin–orbit coupling. The free electrons' damping isn't calculated, but taken as 0.1 eV. The transitions between bands are smeared by 0.1 eV, and their lifetimes, which would smooth peaks and dips, are left out.", "A reflectance is a flat surface's at normal incidence, and the colour is that of its mirror reflection in daylight. They and ε are means over polarisations. The film is free-standing and has that mean ε, and the sunlight is AM1.5G. The sphere is far smaller than the wavelength, and a value for a range is a mean over photon energy.", "The lowest plasmon is taken as the first energy at which ε₁ rises through zero with an ε₂ under 2, or under 5 if that zero is sharp. The strongest peak of energy loss can lie far higher. Over 8 eV ε₁ often grazes zero, so the plasmon can be many eV wide, and another zero could have counted. Its energy hasn't been tested against measurement."], "structure": {"cell": {"a": 5.539, "c": 3.005}, "sites": [["V", "4g", 0.1769, 0.6769, 0], ["Mn", "2b", 0, 0, 0.5], ["B", "4h", 0.3854, 0.8854, 0.5]], "relaxed_in": "r²SCAN", "starting_structure": "a calculated one from the Alexandria database"}, "values": {"unscreened_plasma_energy_of_free_electrons_eV": 3.84, "least_unscreened_plasma_energy_over_polarisations_eV": 3.75, "polarisation_of_plasmon_and_onset": "none, as they are those of the mean ε", "lowest_plasmon_eV": 12.9, "interband_onset_eV": null, "reflectance_percent": {"450 nm": 56, "550 nm": 55, "633 nm": 55, "650 nm": 55}, "permittivity_at_633_nm": {"ε1": 5.8, "ε2": 27}, "interband_ε2": {"0.5 eV": 82, "0.75 eV": 47, "1 eV": 43, "1.25 eV": 39, "1.5 eV": 30, "2 eV": 27, "3 eV": 21, "5 eV": 11}, "colour_CIELAB": {"L*": 79, "a*": 1, "b*": 0, "C*": 1}, "sunlight_absorbed_by_an_opaque_piece_percent": 40, "daylight_through_a_10_nm_film_percent": 17, "width_of_hyperbolic_range_eV": 0.0, "absorption_of_a_small_sphere_in_water_um2_per_um3": {"400 to 700 nm": 10, "700 to 1350 nm": 4.2}, "mean_interband_ε2_from_800_to_2500_nm": 46}, "ground_state": {"method": "r²SCAN", "program": "dft", "energy_above_hull_meV_per_atom": 47, "magnetic_order": "none"}, "notes_on_the_results": {"notes": ["The free electrons' plasma energy is 3.84 eV (3.8 across c and 4.0 along c). The mean ε₁ first rises through zero at 0.85 eV, but with an ε₂ of 43 that is too damped to count as a plasmon. The lowest zero that is sharp, or has little loss, is the plasmon at 12.90 eV.", "The mean ε₂ of the transitions between bands is already over 1 at 0.3 eV, the lowest energy that is looked at, so no onset is given. A clear window, in which it stays under 1 just above the plasmon, is looked for only where the plasmon lies under 5 eV.", "At 633 nm, depending on the polarisation, it reflects 57% across c and 52% along c, a contrast of 6 points by the unrounded values.", "The absorption of a small sphere of it in water has no strong, clear peak between 0.5 and 5 eV, but rises to 49 μm² per μm³ by 5 eV. The sphere's plasmon needs ε₁ near −3.5 and a small ε₂.", "From 2.98 eV to 3.41 eV, ε₁ is negative for one polarisation and positive for another, and that is the widest of several such stretches. But to count as hyperbolic it has to be larger in size than ε₂ in both, and no such range is 0.05 eV wide. Within that stretch it comes nearest at 3.20 eV, where ε is −2.0 + 21i across c and 4.1 + 21i along c."]}, "run_times": {"this_property": ["r²SCAN single point with independent-particle optics (10 atoms, 648 k-points, 324-point k-mesh for the optics, 113 bands, k·p interpolation between the k-points): 50 s on 4 vCPUs (AMD EPYC)."]}}